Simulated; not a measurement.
{"material": "amorphous SiO₂/largely crystalline HfO₂ with an oxide layer of 75% Zr and 25% Dy", "family": "dipole layers between amorphous silica and largely crystalline hafnia", "design": {"dopant": "Dy", "codopant": "Zr", "share": 75}, "added_cations_1e14_per_cm2": {"Dy": 1.81, "Zr": 5.44}, "method": "Learned potentials made this structure. NEP89 quenched the two films, and PET-MAD relaxed them, and then, with every mass set to 25 u, melted the middle of the stack at 5000 K, held it at 3200 K for 4.5 ps, cooled it to 1400 K in 9 ps and then to 100 K, and relaxed it. r²SCAN in our DFT code at 500 eV (PAW, Γ point, dipole correction) then relaxed it for up to 12 steps, towards 0.12 eV/Å. Atoms tagged 0 stayed where the potentials put them, and those tagged 2 moved as one body. The undoped stacks' and crystalline oxides' values were calculated beforehand in our DFT code, with the same PAW files. A threshold shift is the vacuum step of a blank, which is the same stack with a layer of HfO₂, less this stack's. The learned potential is poor for open 4f shells, so it melted Y in place of Dy, and only the DFT relaxation tells the two apart. There Dy is trivalent, with its 4f electrons held in the core, so their levels are left out of the gap.", "check_against_measurements": "This method missed its check: for six elements, differences between mean shifts were 0.32 V off, where 0.25 was allowed and predicting no change gives 0.44. That supports a large change's direction, and not its size. The other quantities are unchecked. Measured with Dy alone, in other stacks: about −0.25 V from a 1 nm cap, of which an unknown share reached the interface (Van Elshocht et al., Journal of Vacuum Science and Technology B 27, 209, 2009). No measured shift was compared for Zr.", "limits": "There is no silicon channel, gate metal or fixed charge, and the layer was put at the interface by hand. The potentials have no explicit long-range electrostatics. PET-MAD's energies favour large dipoles more than r²SCAN's do, so it probably exaggerates differences between layers. The slab's free faces can set its gap. The melt's height is fixed by an assumed volume for each oxide, which the added thickness mostly repeats.", "note": "This is one small glass. Its step scatters from glass to glass by 0.6 to 1.2 V, depending on the layer, so only the mean of many is a prediction. A state's shares are as our DFT code divides it among the atoms, and another division would give other shares.", "caution": "Some of these results are doubtful; see the notes after them.", "zero_of_the_shifts": "The blank only adds HfO₂ to HfO₂, which should shift nothing, yet its vacuum step lies 0.26 ± 0.05 V from that of the stack with no layer, for an unknown cause. So the zero of these shifts is unsure by about that much, and those from the blank were mostly more negative than the measured ones. This layer's mean shift is negative from the blank and positive from the stack with no layer, so the calculation doesn't show which way it moves a threshold.", "threshold_shift_of_all_cells_V": {"mean": -0.199, "standard_error": 0.063, "cells": 128, "mean_from_the_stack_with_no_layer": 0.065}, "r2SCAN": {"vacuum_step_hafnia_less_silica_eV": -1.224, "slab_gap_eV": 3.648, "highest_filled_state_shares": {"O": 0.94, "Si": 0.01, "Hf": 0.01, "Zr": 0.03, "Dy": 0.01}, "lowest_empty_state_shares": {"O": 0.38, "Si": 0.0, "Hf": 0.42, "Zr": 0.2, "Dy": 0.01}, "threshold_shift_V": -0.403, "largest_force_left_eV_per_angstrom": 0.094, "dopants": {"Dy": {"effective_coordination_number": 4.84, "oxygen_bond_angstrom": 2.242, "share_of_its_oxygens_on_Si": 0.45, "share_of_its_oxygens_on_Hf": 0.64}, "Zr": {"effective_coordination_number": 5.56, "oxygen_bond_angstrom": 2.098, "share_of_its_oxygens_on_Si": 0.35, "share_of_its_oxygens_on_Hf": 0.58}}, "Si_O_Si_bridges": 40, "oxygens_on_one_Si": 14, "O_O_bonds": 0}, "structure_from_the_learned_potentials": {"cell_angstrom": [10.5, 10.5, 29.0], "elements": "O O O Si O Si Si Si O O O O O O Si O Si Si O O O O O O Si O Si O O Si Si Si O Si O O O Si Si O O O O O O O O Si O O O Si O Si O O O O O O Si O Si O Si O Si O Si O Si O O O O O O O Hf O O O O O O Hf Hf Hf O Hf O Hf O O Hf O O O O O O O O O O Hf O O Hf O O O O Hf O Hf Hf O O O O Hf O Hf O O Hf O O O Hf Hf O O Hf Hf Hf Hf O Hf Hf O O Hf Zr Zr O O Dy O Zr Dy O O O Zr O O O Zr O O O O O O Zr", "tags": "10100011111111100111100011000101010111110011101110101110000000100111000011211211212212221111122212121121122211221111222221211221111121222221222111111111111111111111111", "positions_angstrom": [[3.18, 2.52, 17.754], [4.009, 0.845, 5.66], [1.095, 2.709, 12.503], [4.506, 9.771, 5.775], [3.148, 3.468, 6.127], [2.521, 4.906, 6.724], [3.444, 4.83, 9.719], [8.92, 2.984, 9.21], [1.862, 9.671, 11.753], [9.163, 3.226, 12.899], [9.844, 0.84, 11.804], [10.017, 5.224, 14.56], [2.654, 5.713, 10.835], [4.033, 6.591, 12.984], [3.182, 0.05, 11.552], [4.399, 2.02, 8.02], [7.486, 9.611, 5.966], [3.931, 1.986, 9.573], [3.35, 1.394, 12.48], [3.161, 0.631, 10.005], [6.887, 0.647, 11.652], [7.993, 0.663, 5.825], [10.472, 0.589, 6.21], [8.596, 8.468, 5.552], [4.374, 7.071, 14.503], [5.266, 4.232, 16.127], [9.773, 7.464, 6.108], [3.448, 8.718, 5.064], [9.188, 4.302, 8.237], [2.571, 2.648, 13.114], [3.411, 1.947, 6.723], [9.266, 3.813, 14.42], [0.634, 7.739, 5.218], [10.155, 2.415, 11.847], [2.069, 1.305, 7.381], [0.544, 7.414, 15.67], [1.51, 6.242, 13.273], [6.098, 9.761, 11.345], [2.811, 5.668, 12.486], [7.632, 2.878, 10.195], [2.666, 6.396, 6.016], [0.243, 10.16, 8.605], [9.757, 7.56, 13.32], [2.986, 3.295, 9.86], [3.202, 4.125, 12.846], [9.349, 5.873, 6.035], [5.994, 9.738, 9.715], [0.239, 6.629, 14.231], [9.921, 8.404, 10.445], [8.902, 1.745, 8.103], [5.222, 2.192, 10.443], [9.834, 4.478, 6.749], [5.043, 5.172, 9.853], [6.573, 2.224, 11.299], [10.134, 2.97, 10.31], [1.863, 9.152, 6.904], [10.144, 7.732, 7.685], [6.03, 9.548, 5.194], [9.42, 3.087, 5.944], [0.948, 4.583, 6.898], [9.185, 1.55, 6.503], [3.348, 5.159, 8.081], [5.73, 5.831, 8.542], [7.209, 9.273, 7.529], [2.166, 7.961, 5.79], [4.547, 9.724, 11.826], [10.216, 8.702, 8.972], [7.779, 4.126, 15.078], [1.078, 0.036, 7.265], [4.611, 9.432, 7.373], [5.838, 8.989, 8.327], [5.655, 7.423, 8.716], [0.53, 9.111, 18.194], [3.57, 6.203, 15.663], [1.71, 4.309, 23.884], [8.176, 7.784, 19.057], [3.031, 7.706, 20.273], [4.148, 0.8, 23.934], [6.746, 10.364, 16.294], [5.13, 1.024, 16.327], [1.745, 2.562, 21.927], [3.808, 8.519, 14.889], [1.708, 0.809, 23.88], [6.961, 7.804, 23.885], [0.601, 0.627, 20.159], [5.586, 4.303, 22.411], [0.338, 4.306, 22.408], [8.254, 6.052, 23.508], [0.59, 0.736, 16.673], [7.295, 2.209, 19.778], [3.196, 9.692, 18.116], [4.351, 6.303, 19.713], [6.029, 9.804, 18.138], [4.151, 4.302, 23.935], [5.586, 0.801, 22.412], [9.399, 0.805, 23.936], [1.696, 4.402, 16.626], [1.747, 9.554, 21.926], [5.986, 6.695, 14.661], [9.402, 4.304, 23.934], [8.746, 9.787, 13.851], [0.517, 7.876, 20.365], [9.717, 2.557, 22.118], [0.556, 4.354, 20.24], [8.308, 4.16, 20.081], [8.252, 9.552, 23.51], [9.722, 9.557, 22.121], [4.469, 2.552, 22.121], [4.563, 0.901, 18.353], [0.665, 2.57, 18.397], [6.996, 6.055, 21.925], [9.72, 6.054, 22.115], [3.137, 0.986, 19.918], [3.535, 4.809, 17.119], [5.85, 7.628, 20.295], [1.604, 2.462, 16.332], [8.251, 2.554, 23.511], [4.471, 9.551, 22.118], [6.997, 9.548, 21.927], [6.961, 4.306, 23.881], [1.71, 7.803, 23.878], [2.159, 2.708, 19.756], [1.747, 6.051, 21.922], [1.429, 6.246, 19.74], [5.637, 6.082, 18.103], [4.471, 6.052, 22.118], [0.335, 0.808, 22.411], [5.847, 0.651, 20.304], [3.074, 4.585, 19.544], [5.668, 4.743, 20.311], [7.012, 9.375, 19.804], [10.017, 0.637, 18.434], [9.402, 7.802, 23.931], [8.371, 0.34, 19.706], [0.338, 7.803, 22.406], [5.589, 7.801, 22.411], [3.002, 6.051, 23.507], [3.001, 2.554, 23.509], [4.151, 7.801, 23.935], [7.229, 5.877, 19.636], [3.002, 9.55, 23.509], [6.994, 2.552, 21.928], [6.958, 0.803, 23.881], [1.984, 9.489, 19.765], [10.467, 9.559, 12.462], [7.624, 8.131, 13.858], [6.886, 8.525, 12.033], [8.729, 2.319, 18.253], [5.97, 2.62, 14.758], [2.867, 6.547, 18.124], [9.53, 7.752, 17.407], [2.501, 8.24, 16.522], [6.325, 2.96, 12.69], [5.885, 2.45, 18.537], [8.114, 5.262, 17.827], [9.641, 0.561, 15.172], [8.826, 9.941, 16.93], [10.153, 2.707, 15.28], [6.479, 5.124, 7.431], [9.701, 4.114, 18.615], [0.679, 10.378, 14.116], [2.716, 2.43, 14.716], [7.671, 1.35, 15.314], [8.194, 7.265, 15.96], [10.495, 6.104, 18.3], [6.369, 9.24, 14.838], [6.816, 5.586, 16.248]]}, "structure_after_r2SCAN": {"cell_angstrom": [10.5, 10.5, 29.0], "elements": "O O O Si O Si Si Si O O O O O O Si O Si Si O O O O O O Si O Si O O Si Si Si O Si O O O Si Si O O O O O O O O Si O O O Si O Si O O O O O O Si O Si O Si O Si O Si O Si O O O O O O O Hf O O O O O O Hf Hf Hf O Hf O Hf O O Hf O O O O O O O O O O Hf O O Hf O O O O Hf O Hf Hf O O O O Hf O Hf O O Hf O O O Hf Hf O O Hf Hf Hf Hf O Hf Hf O O Hf Zr Zr O O Dy O Zr Dy O O O Zr O O O Zr O O O O O O Zr", "tags": "10100011111111100111100011000101010111110011101110101110000000100111000011211211212212221111122212121121122211221111222221211221111121222221222111111111111111111111111", "positions_angstrom": [[3.437, 2.537, 17.48], [4.009, 0.845, 5.66], [1.257, 2.842, 12.423], [4.506, 9.771, 5.775], [3.148, 3.468, 6.127], [2.521, 4.906, 6.724], [3.548, 4.789, 9.664], [8.993, 2.983, 9.191], [2.088, 9.51, 11.671], [9.294, 3.163, 12.761], [10.137, 0.835, 11.681], [10.183, 5.19, 14.376], [2.755, 5.75, 10.697], [4.219, 6.65, 12.738], [3.342, -0.01, 11.516], [4.399, 2.02, 8.02], [7.486, 9.611, 5.966], [4.022, 1.943, 9.578], [3.408, 1.372, 12.387], [3.28, 0.563, 9.969], [7.091, 0.636, 11.576], [7.993, 0.663, 5.825], [10.472, 0.589, 6.21], [8.596, 8.468, 5.552], [4.575, 7.086, 14.265], [5.45, 4.288, 15.95], [9.773, 7.464, 6.108], [3.448, 8.718, 5.064], [9.188, 4.302, 8.237], [2.763, 2.718, 12.962], [3.411, 1.947, 6.723], [9.428, 3.777, 14.265], [0.634, 7.739, 5.218], [10.358, 2.419, 11.734], [2.069, 1.305, 7.381], [0.736, 7.391, 15.462], [1.711, 6.211, 13.144], [6.253, 9.772, 11.289], [2.999, 5.693, 12.32], [7.744, 2.92, 10.207], [2.666, 6.396, 6.016], [0.243, 10.16, 8.605], [9.955, 7.51, 13.131], [3.1, 3.261, 9.895], [3.443, 4.158, 12.632], [9.349, 5.873, 6.035], [6.004, 9.783, 9.68], [0.418, 6.583, 14.049], [9.995, 8.372, 10.431], [8.902, 1.745, 8.103], [5.36, 2.108, 10.378], [9.834, 4.478, 6.749], [5.157, 5.093, 9.759], [6.696, 2.2, 11.253], [10.278, 2.967, 10.202], [1.863, 9.152, 6.904], [10.144, 7.732, 7.685], [6.03, 9.548, 5.194], [9.42, 3.087, 5.944], [0.948, 4.583, 6.898], [9.185, 1.55, 6.503], [3.348, 5.159, 8.081], [5.824, 5.848, 8.493], [7.209, 9.273, 7.529], [2.166, 7.961, 5.79], [4.742, 9.767, 11.873], [10.244, 8.695, 8.959], [7.956, 4.093, 14.917], [1.078, 0.036, 7.265], [4.611, 9.432, 7.373], [5.838, 8.989, 8.327], [5.655, 7.423, 8.716], [0.799, 9.118, 17.919], [3.705, 6.194, 15.358], [2.048, 4.319, 23.584], [8.472, 7.807, 18.795], [3.36, 7.728, 19.969], [4.487, 0.81, 23.634], [6.97, 10.308, 16.007], [5.347, 0.961, 16.06], [2.084, 2.572, 21.628], [4.047, 8.54, 14.679], [2.047, 0.819, 23.581], [7.3, 7.814, 23.585], [0.895, 0.604, 19.902], [5.925, 4.313, 22.111], [0.677, 4.316, 22.109], [8.593, 6.062, 23.209], [0.834, 0.716, 16.425], [7.594, 2.245, 19.456], [3.465, 9.704, 17.831], [4.674, 6.329, 19.395], [6.281, 9.776, 17.866], [4.49, 4.312, 23.635], [5.925, 0.811, 22.112], [9.738, 0.815, 23.637], [1.781, 4.395, 16.515], [2.086, 9.564, 21.627], [6.176, 6.682, 14.429], [9.741, 4.314, 23.635], [8.973, 9.743, 13.666], [0.848, 7.89, 20.077], [10.056, 2.567, 21.819], [0.902, 4.355, 19.933], [8.659, 4.18, 19.785], [8.591, 9.562, 23.21], [10.061, 9.567, 21.821], [4.808, 2.562, 21.822], [4.843, 0.891, 18.091], [0.942, 2.509, 18.173], [7.335, 6.064, 21.626], [10.059, 6.064, 21.816], [3.433, 1.002, 19.643], [3.672, 4.824, 16.832], [6.169, 7.645, 20.022], [1.797, 2.449, 16.126], [8.59, 2.564, 23.212], [4.81, 9.561, 21.819], [7.336, 9.558, 21.628], [7.3, 4.316, 23.582], [2.049, 7.813, 23.578], [2.472, 2.729, 19.468], [2.086, 6.061, 21.623], [1.734, 6.256, 19.445], [5.974, 6.204, 17.826], [4.81, 6.062, 21.819], [0.674, 0.818, 22.112], [6.144, 0.673, 20.006], [3.402, 4.609, 19.214], [6.007, 4.757, 19.994], [7.296, 9.385, 19.512], [10.292, 0.628, 18.203], [9.741, 7.812, 23.631], [8.646, 0.363, 19.419], [0.677, 7.813, 22.107], [5.928, 7.811, 22.112], [3.341, 6.061, 23.207], [3.34, 2.563, 23.21], [4.49, 7.811, 23.635], [7.577, 5.898, 19.37], [3.341, 9.56, 23.209], [7.333, 2.562, 21.629], [7.297, 0.813, 23.582], [2.281, 9.493, 19.484], [10.68, 9.515, 12.324], [7.833, 8.072, 13.635], [7.072, 8.488, 11.827], [9.026, 2.335, 17.961], [6.136, 2.621, 14.684], [3.134, 6.583, 17.827], [9.786, 7.78, 17.13], [2.707, 8.274, 16.266], [6.393, 2.944, 12.619], [6.196, 2.43, 18.196], [8.398, 5.257, 17.545], [9.855, 0.548, 14.96], [9.062, 9.917, 16.677], [10.356, 2.701, 15.109], [6.559, 5.216, 7.331], [10.031, 4.13, 18.293], [0.92, 10.374, 13.949], [2.987, 2.581, 14.567], [7.887, 1.327, 15.108], [8.389, 7.288, 15.714], [10.744, 6.155, 18.078], [6.567, 9.235, 14.524], [7.028, 5.615, 16.046]]}, "notes_on_the_results": {"known_limit": "Where our DFT code holds a lanthanide's 4f shell in the core, it uses pslibrary's PAW files with an added f projector. That projector was set by agreement with VASP, so a repeat in VASP isn't wholly independent. "}, "run_times": ["melt and quench of 2 cells with the learned potential PET-MAD, 64 runs (167 atoms): 2,020 to 5,222 s each on 4 vCPUs (AMD EPYC, Intel Xeon).", "r²SCAN relaxation in our DFT code, 128 runs (167 atoms): 122 to 805 s each on 16 vCPUs (AMD EPYC, Intel Xeon).", "HSE06 single point in our DFT code, 4 runs (167 atoms): 458 to 646 s each on 16 vCPUs (AMD EPYC)."]}